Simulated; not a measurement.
{"formula": "MgTeF6", "space_group": "R-3", "property": "relaxed structure and formation energy", "method": {"name": "r²SCAN", "program": "our DFT code", "known_error": "On oxides and halides in our tests, it missed measured formation enthalpies by 0.07 eV per atom and volumes by 1% on average. Its competing phases and elements may have used any of our builds. Put on one zero, their energies agreed within 0.13 meV per atom in nine of ten, but about one magnetic run in fifty ended in another state."}, "notes": ["The values with spin–orbit coupling rest on a further run, with no atom moved. All the others leave it out. In our tests on six compounds, our DFT code and VASP differed by 0.01 eV per atom on average in the coupling's effect on the formation energy.", "The hull is built from a list of measured and predicted phases of these elements, in the same method. Most of those were relaxed by a learned potential and then loosely by DFT, which in a few left the potential's cell as it was.", "The formation energy is relative to hcp Mg, trigonal Te and F₂ molecules.", "Our list of phases has no other structure of this formula, so none was compared.", "The gap of a halide in r²SCAN is typically 25 to 35% too narrow, by our tests.", "With spin–orbit coupling a gap in r²SCAN is usually too narrow, so it needn't be nearer the real one than the gap without."], "values": {"formation_energy_eV_per_atom": -2.732, "energy_above_hull_meV_per_atom": 101, "cohesive_energy_eV_per_atom": 3.89, "band_gap_eV": 4.82, "gap_is_direct": false, "least_direct_gap_eV": 4.83, "density_g_per_cm3": 3.86, "volume_Å3_per_atom": 14.32, "magnetic_order": "none", "formation_energy_with_spin_orbit_eV_per_atom": -2.721, "band_gap_with_spin_orbit_eV": 4.61, "least_direct_gap_with_spin_orbit_eV": 4.62, "dimensions_of_bonding": 3, "is_polar": false, "nearest_neighbours_Å": {"Mg–F": 1.99, "Te–F": 2.08}, "neighbours": {"Mg": "6 F at 1.99 Å [MgF₆ octahedron]", "Te": "6 F at 2.08 Å [TeF₆ octahedron]", "F": "1 Mg at 1.99 Å and 1 Te at 2.08 Å"}, "lowest_mixture_of_other_formulas": [{"formula": "TeF4", "space_group": "P2_12_12_1", "share_of_atoms": 0.625, "formation_energy_eV_per_atom": -2.231, "structure_is_from": "the Materials Project"}, {"formula": "MgF2", "space_group": "P4_2/mnm", "share_of_atoms": 0.375, "formation_energy_eV_per_atom": -3.835, "structure_is_from": "the Materials Project"}], "energy_above_that_mixture_meV_per_atom": 101}, "structure": {"cell": {"a": 5.287, "c": 14.192}, "sites": [["Mg", "3a", 0, 0, 0], ["Te", "3b", 0, 0, 0.5], ["F", "18f", 0.0094, 0.3838, 0.7482]], "relaxed_in": "r²SCAN", "before_relaxation": {"source": "a calculated one, made by putting other elements into a structure from the Materials Project or the Crystallography Open Database and relaxing it with the learned potential PET-OMat", "space_group": "R-3", "cell": {"a": 5.597, "c": 14.191}, "sites": [["Mg", "3a", 0, 0, 0], ["Te", "3b", 0, 0, 0.5], ["F", "18f", 0.0066, 0.4213, 0.7485]]}}, "notes_on_the_results": {"notes": ["DFT reaches this structure both by itself and after a learned potential has taken the relaxation's first steps. No distortion of lower symmetry was looked for, except any that an order of spins or orbitals brings, so the crystal may be unstable against one.", "Through its 6 F, Mg shares corners with 6 Te. Through its 6 F, Te shares corners with 6 Mg.", "No moments survive from a start with parallel spins.", "The band gap is indirect, from a point near k = (0.25, −0.21, 1.48) to the zone-boundary point k = (0, 0, 1.5). The least direct gap lies at the zone-boundary point k = (0, 0, 1.5). Here k is in the reciprocal axes of the conventional cell."]}, "run_times": {"relaxation_and_ground_state": ["The learned potential PET-MAD, first guess at the structure, which DFT may not use (8 atoms): 10 s on 4 vCPUs (Intel Xeon).", "Our DFT code, r²SCAN single point, 4 runs (8 atoms): from 4 s (4×4×4 k-mesh) to 7 s (7×7×7 k-mesh) on 4 vCPUs (Intel Xeon), summing to 24 s.", "Our DFT code, r²SCAN relaxation, 2 runs (8 atoms): 7 s (4×4×4 k-mesh, 7 steps) and 9 s (98 k-points, 8 steps) on 4 vCPUs (Intel Xeon).", "Our DFT code, r²SCAN single point with band energies, 3 runs (8 atoms, 98 k-points): from 5 s (bands at 13 k-points) to 12 s (bands at 92 k-points) on 4 vCPUs (Intel Xeon), summing to 23 s.", "Our DFT code, r²SCAN+SOC single point with band energies (8 atoms, 4×4×4 k-mesh, bands at 9 k-points): 8 s on 4 vCPUs (Intel Xeon).", "Our DFT code, r²SCAN+SOC single point with band energies (8 atoms, 4×4×4 k-mesh, with a search for the band edges over many further k-points): 8 s on 16 vCPUs (Intel Xeon).", "Together these used 7.5 vCPU-minutes."]}}